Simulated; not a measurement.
{"formula": "CeCoAl", "space_group": "C2/m", "property": "electric field gradients and quadrupole couplings", "method": {"name": "r²SCAN", "program": "dft", "known_error": "In our tests on 74 crystals, 83 quadrupole couplings of various elements lay typically 10% from the measured ones, and within 25% four times in five, though small ones can be far off."}, "notes": ["The gradients are for atoms at rest. Vzz is the tensor's principal value of largest size. A coupling is the size of eQVzz/h, for the isotope's tabulated quadrupole moment Q (Stone, IAEA, INDC(NDS)-0833, 2021).", "Spin–orbit coupling is left out, which can move the gradients at and beside Ce. In our tests it moved some heavy elements' by next to nothing, and Bi's in Bi₂Se₃ by over half.", "The remaining notes are on the crystal's structure and ground state.", "r²SCAN leaves the 4f electron of trivalent Ce at the Fermi level, which can make an insulator a metal. A partly filled 4f shell has several states in r²SCAN, and a calculation can end in one that is up to 0.1 eV per atom above the lowest."], "caution": "Some of these results are doubtful; see the notes after them.", "values": {"sites": {"Ce": {"Vzz_1e21_V_per_m2": null}, "Co": {"Vzz_1e21_V_per_m2": 17.4, "asymmetry": 0.05, "isotope": "59Co", "quadrupole_coupling_size_MHz": 177, "highest_NQR_line_MHz": 37.9}, "Al": {"Vzz_1e21_V_per_m2": 2.01, "asymmetry": 0.82, "Vzz_axis": "at 80° to its shortest bond (to Co)", "isotope": "27Al", "quadrupole_coupling_size_MHz": 7.13, "highest_NQR_line_MHz": 1.94}}}, "structure": {"cell": {"a": 11.315, "b": 4.468, "c": 4.678, "beta": 110.86}, "sites": [["Ce", "4i", 0.1316, 0, 0.3602], ["Co", "4i", 0.1851, 0, 0.8419], ["Al", "4i", 0.4154, 0, 0.1689]], "relaxed_in": "r²SCAN", "starting_structure": "a calculated one from the Materials Project"}, "ground_state": {"method": "r²SCAN", "program": "dft", "energy_above_hull_meV_per_atom": 0, "magnetic_order": "none"}, "notes_on_the_results": {"notes": ["In 10²¹ V/m², Vzz comes out as +20.7 (asymmetry 0.02) at Ce. That isn't given as a value, since the f shell may be partly filled, and this calculation can't be relied on for which of its orbitals are filled.", "By Löwdin's projections, Al's p orbital along the axis of Vzz holds 0.70 electrons, and the two across it 0.81 each on average. These counts move charge from anions to cations, so they compare only between sites with like neighbours, and to about 0.03 electron. In our tests an imbalance of under 0.2 electron followed the gradient poorly.", "At Co, a coarser mesh of k-points may change the gradient by up to a quarter, or by 0.04 × 10²¹ V/m² where it is small.", "Where the asymmetry is near 1, Vzz's sign and axis say little.", "The remaining notes are on the crystal's structure and ground state.", "Learned potentials relaxed some other structures of this formula and put them higher, and DFT didn't calculate them, so one may still be lower."]}, "run_times": {"this_property": ["r²SCAN single point with electric field gradients, 2 runs (6 atoms): 35 s (1,728 k-points) and 56 s (3,840 k-points) on 16 vCPUs (AMD EPYC).", "r²SCAN single point (6 atoms, 864 k-points): 55 s on 4 vCPUs (AMD EPYC).", "Together these used 28 vCPU-minutes."]}}